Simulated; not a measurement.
{"series": "Rh(CH2CHCH)(CO)2*, on the clean faces of conductors", "what_changes": "the face", "about": "These values are gathered from the members' own records, and the series may have further members that aren't given here. A pair of members is compared in the methods that have both. The methods disagree on it if two put it in opposite orders, each by more than any stated margin, and it's otherwise too close to tell if one is within that margin. Signs are counted likewise. A percentage is null where the mean size is within the margin. Agreement between methods doesn't show that they're right.", "quantities": [{"quantity": "the energy of Rh(solid) + 5 CH4(g) + 2 H2O(g) → Rh(CH2CHCH)(CO)2* + 10 H2(g), in eV", "methods_and_checks": ["Plane-wave PAW DFT. rev-vdW-DF2 made the structures and vibrations, from starts that learned potentials proposed, and r²SCAN+rVV10, optB88-vdW and RPBE are single points on those structures. optB88-vdW is close kin to rev-vdW-DF2, so their agreement shows little, and RPBE has no dispersion, so it binds large fragments too weakly. A star marks what is adsorbed. Each fragment is alone in its cell on a clean face, where a film that grows is crowded and rough. Energies are electronic, with no zero-point energy unless they say so. Against 9 binding energies of H, O and small molecules on Ru, Rh and Ir, derived from measurements, the mean absolute error was 0.33 eV (29% of the mean size) in rev-vdW-DF2, 0.49 (43%) in r²SCAN+rVV10, 0.33 (29%) in optB88-vdW and 0.29 (25%) in RPBE. In rev-vdW-DF2, all of them were too strong. RPBE's error is mostly that of NH₃ and two alkanes, which it binds too weakly or not at all. In rev-vdW-DF2, 7 differences between them of over 0.2 eV (0.61 on average) were 25% off, and 100% had the right sign. So rev-vdW-DF2 missed our pass mark (0.2 eV and 25%, with differences under 50% off and 85% right in sign). Trends between faces are barely tested. No measured case had a halogen, a precursor or a large ligand, or was on Mo or a compound. In all 26 whole reactions that were checked against tabulated enthalpies (of metal halides, carbonyls and RuO₄), all four methods put the way from the gaseous precursor to the film too far uphill, by a mean 1.6 to 1.9 eV a molecule (47% to 57% of the mean size). Their spread doesn't show this error, and how it's shared among the steps is unknown."], "members": [{"member": "MnP-type RhSi(011)", "rev-vdW-DF2": 5.13, "r²SCAN+rVV10": 5.77, "optB88-vdW": 5.0, "RPBE": 6.87}, {"member": "Rh(100)", "rev-vdW-DF2": 4.23, "r²SCAN+rVV10": 4.63, "optB88-vdW": 4.1, "RPBE": 6.24}, {"member": "Rh(111)", "note": "It has a ligand that touches its Rh only by another atom than the usual C, which is 2.67 Å away.", "rev-vdW-DF2": 4.74, "r²SCAN+rVV10": 5.15, "optB88-vdW": 4.63, "RPBE": 6.73}, {"member": "Rh(211)", "rev-vdW-DF2": 3.82, "r²SCAN+rVV10": 4.25, "optB88-vdW": 3.69, "RPBE": 5.79}, {"member": "RhAl(110)", "rev-vdW-DF2": 5.26, "r²SCAN+rVV10": 5.94, "optB88-vdW": 5.13, "RPBE": 6.88}], "agreement": {"margin": 0.05, "all methods but RPBE": {"on_each_member's_sign": {"agree": 5, "disagree": 0}, "on_each_pair's_order": {"agree": 10, "disagree": 0}}, "all methods": {"on_each_member's_sign": {"agree": 5, "disagree": 0}, "on_each_pair's_order": {"agree": 9, "disagree": 0, "too_close_to_tell": 1}}, "r²SCAN+rVV10 against rev-vdW-DF2": {"on_each_member's_sign": {"agree": 5, "disagree": 0}, "on_each_pair's_order": {"agree": 10, "disagree": 0}, "mean_difference": 0.512, "mean_absolute_difference_as_percent_of_the_mean_size": 11.0, "mean_absolute_difference_in_changes_between_members_as_percent_of_their_mean_size": 20.9}, "optB88-vdW against rev-vdW-DF2": {"on_each_member's_sign": {"agree": 5, "disagree": 0}, "on_each_pair's_order": {"agree": 10, "disagree": 0}, "mean_difference": -0.126, "mean_absolute_difference_as_percent_of_the_mean_size": 2.7, "mean_absolute_difference_in_changes_between_members_as_percent_of_their_mean_size": 1.1}, "RPBE against rev-vdW-DF2": {"on_each_member's_sign": {"agree": 5, "disagree": 0}, "on_each_pair's_order": {"agree": 9, "disagree": 0, "too_close_to_tell": 1}, "mean_difference": 1.87, "mean_absolute_difference_as_percent_of_the_mean_size": 40.3, "mean_absolute_difference_in_changes_between_members_as_percent_of_their_mean_size": 27.2}}}]}